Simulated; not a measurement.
{"formula": "Ba3Mn2O5F2", "space_group": "I4/mmm", "property": "magnetic ground state among collinear orders", "method": {"name": "r²SCAN+U (U = 1.7 eV on Mn)", "program": "dft", "known_error": "On oxides and halides with a U in our tests, it told rightly whether a magnet has a net moment or is an antiferromagnet in 158 of 184, missed measured ordered moments by 0.3 μB on average, and gave an order to 10 of 11 that really have none. Its competing phases and elements may have used any of our builds. Put on one zero, their energies agreed within 0.13 meV per atom in nine of ten, but about one magnetic run in fifty ended in another state."}, "notes": ["The moments are spins alone, and a site's is that within a sphere whose radius is about 0.4 of its atom's shortest bond."], "caution": "Some of these results are doubtful; see the notes after them.", "values": {"magnetic_order": "antiferromagnetic", "kind_of_order_is_decided_in_this_method": false, "net_moment_μB_per_formula_unit": 0.0, "site_moments_μB": {"Mn": [3.33, -3.33]}, "list_of_orders": [{"order": "spins opposed in none of the Mn–Mn pairs at 3.94 Å, none at 3.97 Å and all at 8.07 Å", "energy_meV_per_magnetic_atom": -0.1}, {"order": "parallel spins", "energy_meV_per_magnetic_atom": 0}, {"order": "the ground state's order (spins opposed in none of the Mn–Mn pairs at 3.94 Å, all at 3.97 Å and all at 8.07 Å)", "energy_meV_per_magnetic_atom": 14.0}, {"order": "spins opposed in none of the Mn–Mn pairs at 3.94 Å, all at 3.97 Å and none at 8.07 Å", "energy_meV_per_magnetic_atom": 14.1}, {"order": "spins opposed in all of the Mn–Mn pairs at 3.94 Å, all at 3.97 Å and half at 8.07 Å", "energy_meV_per_magnetic_atom": 37}]}, "structure": {"cell": {"a": 3.893, "c": 23.502}, "sites": [["Ba", "2a", 0, 0, 0], ["Ba", "4e", 0, 0, 0.1751], ["Mn", "4e", 0, 0, 0.4145], ["O", "2b", 0, 0, 0.5], ["O", "8g", 0, 0.5, 0.0976], ["F", "4e", 0, 0, 0.2929]], "relaxed_in": "r²SCAN+U (U = 1.7 eV on Mn)", "starting_structure": "a guess, made by putting other elements into another crystal's structure, and relaxing or resizing it with learned potentials"}, "ground_state": {"method": "r²SCAN+U", "program": "dft", "energy_above_hull_meV_per_atom": 24}, "notes_on_the_results": {"notes": ["By their coarse meshes of k-points, the list's energies can be several meV off.", "The magnetic order is undecided, since the lowest states are too close to rank with confidence. One of them has a net moment of 8.0 μB per formula unit, and the values are for another. Spins are parallel out to 3.89 Å, and opposed in all of the Mn–Mn pairs at 4.02 Å and in none at 5.51 Å. The spins form alternating (001) layers, 4.0 to 7.7 Å apart. The pairs that O bridges at over 140° are Mn–O–Mn at 3.89 Å (163°), all parallel; and Mn–O–Mn at 4.02 Å (180°), all opposed.", "This is the lowest state found from nine collinear starts. The list's distances and energies, per Mn, are from rougher runs with fewer k-points, on the structure relaxed from parallel spins. With the two compared states relaxed and with the full k-points, this state lies 1.9 meV per Mn below parallel spins. The order that is lowest in the list has no final run to set against this one, so the pattern of the opposed spins is in doubt. The list leaves out further states, from +26 up.", "This order ends lower than in the list, after a relaxation that strains the crystal by up to 1.7%.", "The Mn ions lie on a symmetry axis and, by a rough count from the net moment, may have their d level partly filled, and no run started from a Jahn–Teller distortion that alternates from ion to ion. So r²SCAN+U could have missed a gap that needs such a distortion, or an order of the orbitals or charges.", "The electrons with a U may settle in several states, and this is the lowest that a search found in this cell.", "The crystal comes out as a metal with its U, which suits insulators: a U favours moments, and an order of charges or orbitals that would open a gap can be missed."]}}